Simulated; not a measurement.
{"step": "CHC* → CH* + C*", "covered_by": "Si*, 14 in the cell, or 14.4 a nm²", "face": "CsCl-type RuSi(110)", "about": "Part of a network of reactions for the thermal atomic layer deposition of RuSi on itself. The slab was cut from the crystal at rev-vdW-DF2's lattice (a = 2.931 Å), and is 6.3 Å thick, with its lowest 50% of atoms held and Ru and Si outermost. In rev-vdW-DF2 it had the lowest surface energy of 8 endings of 5 low-index faces that aren't polar, each in its smallest cell, at chemical potentials midway between those of the film's equilibria with its two neighbouring solids. In rev-vdW-DF2's tests of this slab with Cl, CO and an adatom, a finer k-mesh than the energies' moved an energy of adsorption by up to 0.03 eV (1.5%), a wider cell (where the site was the same) by 0.02 eV (1.1%), and more held layers by 0.04 eV (2.2%), where the percentages are of those energies' mean size. The film is taken to be this form of the crystal, though it may grow in another, or be amorphous.", "method": "Plane-wave PAW DFT in our DFT code. rev-vdW-DF2 made the structures and vibrations, from starts that learned potentials proposed, and r²SCAN+rVV10, optB88-vdW and RPBE are single points on those structures. optB88-vdW is close kin to rev-vdW-DF2, so their agreement shows little. RPBE has no dispersion, so it binds large fragments too weakly, to the slab and to each other. A star marks what is adsorbed. Energies are electronic, with no zero-point energy unless they say so. PET-MAD ran with D3 dispersion. The slab is Ru32Si32, with its lowest 32 atoms held, in a cell of 0.97 nm² by 25 Å, with a dipole correction. Its k-mesh is 2×2 shifted for structures and 3×3 for energies, which are extrapolated from a Gaussian smearing of 0.2 eV. Each energy had a search for lower electronic states. rev-vdW-DF2's also tested for a magnet, and the other methods have spin only where it found one. In a bond or a structure the slab's atoms are marked (s) and the layer's (l), and z is from the slab's highest atom under the layer alone. Atoms count as bonded within 1.22 times the sum of their covalent radii plus 0.1 Å, and hollows of different stacking aren't told apart. Wavenumbers are with the slab held still, so by the reduced mass the stretch of a bond to one of its atoms is too low, by up to about half where that atom is much the lighter. The layer is held still too, so the stretch of a heavy atom's bond to one of its light atoms can be several times too low. The layer serves as the surface. Its atoms stay near their places in the lowest arrangement found in which all touch the slab, and none of the slab's moves by over about 1.8 Å. Each energy is taken against that layer alone. Whatever the equation names is added to the whole layer. Whether such a layer would form, or last at a process's temperature, isn't tested here. Each reactant and product is at its lowest found, in a cell of its own with the whole layer.", "the_layer_alone_in_rev-vdW-DF2": {"copies_by_their_bonds": {"Si to 1 Ru and 1 Si": 10, "Si to 2 Ru and 1 Si": 4}, "contacts_of_bonding_length_between_copies": {"Si–Si": 22}}, "search": "The learned potential PET-MAD began 18 scans and 40 guesses with the bonds half made, and refined the lowest. DFT tried 3 of its lowest paths, and a lower one may exist. Moves between sites are taken to be faster than the step.", "known_errors": ["Against 15 barriers of small molecules on Ru, Rh, Ir and NiAl, derived from measurements (three are those of functionals that match molecular beams, one of them RPBE), the mean absolute error was 0.41 eV (46% of the mean size) in rev-vdW-DF2, 0.50 (55%) in r²SCAN+rVV10, 0.35 (39%) in optB88-vdW and 0.16 (18%) in RPBE. On average rev-vdW-DF2 put the 7 from the gas 0.56 eV (77%) too low, the 5 splittings on the surface 0.29 eV (31%) too low and the 3 recombinations 0.28 eV (22%) too high. In rev-vdW-DF2, 29 differences between them of over 0.2 eV (0.87 on average) were 58% off, and 86% had the right sign. So rev-vdW-DF2 missed our pass mark (0.2 eV and 25%, with differences under 50% off and 85% right in sign). RPBE met it. Trends between faces are barely tested. No measured case had a halogen, a precursor or a large ligand, or was on Mo or a silicide.", "That check is of clean faces. Among spectators only two values were checked, water's binding among O on Ru and CO's barrier to burning among O on Rh (with 0.44 of a layer, against the measured 0.5), and the mean absolute error was 0.18 eV (20% of the mean size) in rev-vdW-DF2, 0.33 (37%) in r²SCAN+rVV10, 0.18 (21%) in optB88-vdW and 0.27 (30%) in RPBE. These are too few for a pass.", "A lower arrangement may exist. A fragment that is no step's reactant has seldom had such a start.", "Of 161 random states and tops on covered faces, a search twice as long from another seed found one lower by over 0.1 eV for 29 (18%), by 1.12 eV at most, and only a higher one for 25. It found one for 1 of the 2 that had none.", "In 14 random cases with no spin in the narrower cells, VASP's r²SCAN+rVV10 gave the saddles' heights over their two ends within 0.008 eV of this program's on average (1.0% of their mean size), and 0.04 eV at worst."], "outcome": "The top is a saddle that was converged on DFT's forces, with a negative curvature along its mode. DFT relaxations from its two sides gave the structures before and after it. Those could stop at 0.05 eV/Å, so either may be a shelf and no true minimum.", "top_above_the_reactants_eV": {"covered": {"rev-vdW-DF2": 1.88, "r²SCAN+rVV10": 1.89, "optB88-vdW": 1.8, "RPBE": 1.76, "range": "0.13 eV, 7% of their mean size (0.09 eV without RPBE)"}, "clean": {"rev-vdW-DF2": 1.5, "r²SCAN+rVV10": 1.53, "optB88-vdW": 1.51, "RPBE": 1.75}}, "top_above_the_products_eV": {"covered": {"rev-vdW-DF2": 2.84, "r²SCAN+rVV10": 2.8, "optB88-vdW": 3.07, "RPBE": 2.74, "range": "0.33 eV, 12% of their mean size (0.27 eV without RPBE)"}, "clean": {"rev-vdW-DF2": 1.02, "r²SCAN+rVV10": 1.08, "optB88-vdW": 1.07, "RPBE": 0.95}}, "reaction_energy_eV": {"covered": {"rev-vdW-DF2": -0.96, "r²SCAN+rVV10": -0.91, "optB88-vdW": -1.27, "RPBE": -0.98, "range": "0.36 eV, 35% of their mean size (0.36 eV without RPBE)", "signs": "agree"}, "clean": {"rev-vdW-DF2": 0.48, "r²SCAN+rVV10": 0.46, "optB88-vdW": 0.44, "RPBE": 0.8}}, "rise_of_the_top_from_the_clean_face_eV": {"rev-vdW-DF2": 0.21, "r²SCAN+rVV10": 0.2, "optB88-vdW": -0.02, "RPBE": -0.09, "range": "0.30 eV, 231% of their mean size (0.23 eV without RPBE)", "signs": "differ, but only by RPBE's"}, "rates": {"about": "By transition-state theory, at kT/h over the highest in free energy of the top and the two sides, with no tunnelling, diffusion or count of equivalent paths. Where two fragments meet, a constant is per site, and is to be multiplied by both coverages. The adsorbate's atoms vibrate harmonically on a rigid slab, with imaginary modes and those under 50 cm⁻¹ raised to that, which understates the entropy of what is loosely bound. They leave out the layer's own vibrations and the entropy of its arrangements.", "°C": [200, 300, 400], "forward": {"rev-vdW-DF2_zero_point_change_to_the_top_eV": -0.09, "rev-vdW-DF2_prefactor_over_the_top_at_300_°C_per_s": "1.4e+13", "log10_rate_constant_per_s": {"rev-vdW-DF2": [-6.0, -2.6, -0.2], "r²SCAN+rVV10": [-6.2, -2.7, -0.3], "optB88-vdW": [-5.2, -1.9, 0.4], "RPBE": [-4.7, -1.5, 0.7], "range": [1.5, 1.2, 1.0], "range_without_RPBE": [1.0, 0.8, 0.7]}}, "backward": {"rev-vdW-DF2_zero_point_change_to_the_top_eV": -0.06, "rev-vdW-DF2_prefactor_over_the_top_at_300_°C_per_s": "1.3e+13", "log10_rate_constant_per_s": {"rev-vdW-DF2": [-16.5, -11.3, -7.6], "r²SCAN+rVV10": [-16.1, -11.0, -7.3], "optB88-vdW": [-19.0, -13.4, -9.4], "RPBE": [-15.4, -10.4, -6.8], "range": [3.6, 3.0, 2.6], "range_without_RPBE": [2.9, 2.4, 2.1]}}}, "in_rev-vdW-DF2": {"apart": {"CHC*": "C to 3 Si; C to 2 Si", "CH*": "C to 3 Si", "C*": "C to 4 Si"}, "along_the_path": {"before": {"eV_against_the_top_on_the_structures_mesh": -1.59, "parting_C1–C2_Å": 1.5, "bonded": "C to 2 Si (×2)"}, "top": {"eV_against_the_top_on_the_structures_mesh": 0.0, "parting_C1–C2_Å": 2.28, "bonded": "C to 3 Si; C to 2 Si"}, "after": {"eV_against_the_top_on_the_structures_mesh": -1.85, "parting_C1–C2_Å": 3.16, "bonded": "C to 3 Si (×2)"}}, "at_the_top": {"bonds_to_the_slab_Å": {"C1–Si(l)": [1.82, 1.87, 1.89], "C2–Si(l)": [1.8, 1.87]}, "own_bonds_Å": {"C2–H3": 1.09}, "bader_charge_e": -3.56, "bader_charges_e": {"C1": -2.18, "C2": -1.48, "H3": 0.1}, "work_function_eV": {"the_layer_alone": 4.31, "with_it": 4.37}, "wavenumbers_cm-1": "249i 339 469 490 573 694 765 789 3133", "structure_Å": "C1 0.00 0.00 3.02; C2 0.77 -2.09 3.46; H3 1.24 -1.92 4.43; Si(l) 0.78 -1.27 1.86; Si(l) 1.32 1.10 2.30; Si(l) -1.69 0.33 2.43; Si(l) 0.03 -3.54 2.52"}}, "doubts": ["Some of these results are doubtful; see the notes after them."], "notes_on_the_results": {"doubts": ["In rev-vdW-DF2 1 of 6 starts of CHC* didn't stay as they were. The lowest of those moved an atom of the surface by 1.7 Å, 0.00 eV below the given state.", "CH* moves distant atoms of the slab or the layer by up to 0.86 Å, so its energy may include a change of the face itself.", "In rev-vdW-DF2 1 of 5 starts of CH* didn't stay as they were. The lowest of those moved an atom of the surface by 1.6 Å, 0.12 eV above the given state.", "C* moves distant atoms of the slab or the layer by up to 0.89 Å, so its energy may include a change of the face itself.", "The top moves an atom of the slab or the layer by 0.91 Å, so it doesn't simply lie on the face as that was cut."]}, "run_times": ["a search for a fragment's layers with the learned potential PET-MAD (84 atoms): 1,604 s on 16 vCPUs (AMD EPYC).", "anneals by molecular dynamics, and relaxations with a learned potential, and not DFT (78 atoms): 102 s on one shared H100.", "relaxations with a learned potential, and not DFT (78 atoms): 2 s on one shared H100.", "rev-vdW-DF2 relaxation of a slab in our DFT code, 5 runs (78 atoms): 53 to 161 s each on 16 vCPUs (AMD EPYC, Intel Xeon).", "rev-vdW-DF2 single point on a slab in our DFT code, with a search for lower electronic states, 4 runs (78 to 81 atoms): 32 to 249 s each on 16 vCPUs (AMD EPYC, Intel Xeon).", "a search for a fragment's poses with the learned potential PET-MAD (81 atoms): 231 s on 16 vCPUs (AMD EPYC).", "a search for a step's saddles with the learned potential PET-MAD (81 atoms): 930 s on 16 vCPUs (AMD EPYC).", "rev-vdW-DF2 search for a saddle and its ends in our DFT code, with the learned potential PET-MAD choosing the steps (81 atoms): 607 s on 16 vCPUs (AMD EPYC).", "r²SCAN+rVV10 single point on a slab in our DFT code, with a search for lower electronic states, 2 runs (78 to 81 atoms): 114 to 117 s each on 16 vCPUs (AMD EPYC).", "optB88-vdW single point on a slab in our DFT code, with a search for lower electronic states, 2 runs (78 to 81 atoms): 33 to 37 s each on 16 vCPUs (AMD EPYC).", "RPBE single point on a slab in our DFT code, with a search for lower electronic states, 2 runs (78 to 81 atoms): 26 to 65 s each on 16 vCPUs (AMD EPYC, Intel Xeon).", "rev-vdW-DF2 force constants of an adsorbate by finite differences in our DFT code (81 atoms): 197 s on 16 vCPUs (AMD EPYC)."]}